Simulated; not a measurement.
{"formula": "Mn2Pd5Sb", "space_group": "Pbam", "property": "relaxed structure and formation energy", "method": {"name": "r²SCAN", "program": "dft", "known_error": "On magnetic metals in our tests, it missed measured formation enthalpies by 0.08 eV per atom and volumes by 2% on average. Its competing phases and elements may have used any of our builds. Put on one zero, their energies agreed within 0.13 meV per atom in nine of ten, but about one magnetic run in fifty ended in another state."}, "notes": ["A learned potential took the relaxation's first steps, and DFT finished it. No distortion of lower symmetry was looked for, except any that an order of spins or orbitals brings, so the crystal may be unstable against one.", "The values with spin–orbit coupling rest on a further run, with no atom moved and the spins started along c. All the others leave it out.", "The hull is built from a list of measured and predicted phases of these elements, in the same method. Most of those were relaxed by a learned potential and then loosely by DFT, which in a few left the potential's cell as it was.", "In our tests the cohesive energies of 22 transition metals missed by 0.4 eV per atom on average, and a compound carries its elements' errors in proportion.", "The states at the Fermi level are averaged over about 0.1 eV.", "A label such as Pd1 counts that element's sites, in the structure's order.", "The formation energy is relative to antiferromagnetic δ-Mn (lower in r²SCAN than its usual form), fcc Pd (ferromagnetic in r²SCAN, unlike the real metal; the moments lower that metal by about 10 meV per Pd atom) and rhombohedral Sb.", "Our list of phases has no other structure of this formula, so none was compared.", "r²SCAN can give a metal moments that are too large, or that the real one lacks, and can choose the wrong order."], "values": {"formation_energy_eV_per_atom": -0.476, "energy_above_hull_meV_per_atom": 18, "cohesive_energy_eV_per_atom": 4.16, "band_gap_eV": 0.0, "states_at_fermi_level_per_eV_per_atom": 0.4, "unenhanced_sommerfeld_coefficient_mJ_per_K2_per_mol_of_atoms": 0.93, "density_g_per_cm3": 10.05, "volume_Å3_per_atom": 15.77, "magnetic_order": "antiferromagnetic", "kind_of_order_is_decided_in_this_method": true, "net_moment_μB_per_formula_unit": 0.0, "formation_energy_with_spin_orbit_eV_per_atom": -0.47, "band_gap_with_spin_orbit_eV": 0.0, "states_at_fermi_level_with_spin_orbit_per_eV_per_atom": 0.4, "dimensions_of_bonding": 3, "is_polar": false, "nearest_neighbours_Å": {"Mn–Pd": 2.67, "Pd–Sb": 2.68}, "neighbours": {"Mn": "10 Pd at 2.67 to 2.90 Å and 2 Sb at 3.13 Å [cuboctahedron]", "Pd1": "2 Sb at 2.77 Å, 4 Mn at 2.79 Å and 6 Pd (2 at 2.80 and 4 at 2.93 Å) [cuboctahedron]", "Pd2": "4 Mn at 2.67 to 2.90 Å, 2 Sb at 2.68 Å and 6 Pd (2 at 2.90, 2 at 2.93 and 2 at 2.94 Å)", "Pd3": "1 Sb at 2.70 Å, 4 Mn (2 at 2.75 and 2 at 2.78 Å) and 7 Pd at 2.77 to 2.94 Å [cuboctahedron]", "Sb": "8 Pd (4 at 2.68, 2 at 2.70 and 2 at 2.77 Å) and 4 Mn at 3.13 Å [distorted cuboctahedron]"}, "shortest_distances_of_other_pairs_Å": {"Mn–Mn": 3.64}, "lowest_mixture_of_other_formulas": [{"formula": "Pd8Sb3", "space_group": "R-3c", "share_of_atoms": 0.458, "formation_energy_eV_per_atom": -0.45, "structure_is_from": "the Materials Project"}, {"formula": "Mn7Pd9", "space_group": "I4/mmm", "share_of_atoms": 0.333, "formation_energy_eV_per_atom": -0.521, "structure_is_from": "the Materials Project"}, {"formula": "MnPd", "space_group": "P4/mmm", "share_of_atoms": 0.208, "formation_energy_eV_per_atom": -0.544, "structure_is_from": "the Materials Project"}], "energy_above_that_mixture_meV_per_atom": 18}, "structure": {"cell": {"a": 5.538, "b": 10.914, "c": 4.174}, "sites": [["Mn", "4g", 0.1843, 0.1418, 0], ["Pd", "2b", 0, 0, 0.5], ["Pd", "4g", 0.2045, 0.3867, 0], ["Pd", "4h", 0.0632, 0.7453, 0.5], ["Sb", "2d", 0, 0.5, 0.5]], "relaxed_in": "r²SCAN", "before_relaxation": {"source": "a calculated one from the Alexandria database", "space_group": "Pbam", "cell": {"a": 5.591, "b": 11.005, "c": 4.168}, "sites": [["Mn", "4g", 0.1852, 0.141, 0], ["Pd", "2b", 0, 0, 0.5], ["Pd", "4g", 0.2058, 0.3856, 0], ["Pd", "4h", 0.0636, 0.7454, 0.5], ["Sb", "2d", 0, 0.5, 0.5]]}}, "notes_on_the_results": {"notes": ["The relaxed crystal is itself among the listed phases, one built by analogy with a form of Mg₂Pd₅Sb."]}, "run_times": {"relaxation_and_ground_state": ["The learned potential PET-OMat, first guess at the structure, which DFT may not use (16 atoms): 7 s on 4 vCPUs (AMD EPYC).", "r²SCAN single point (16 atoms, 40 k-points, spin-polarised): 45 s on 4 vCPUs (Intel Xeon).", "r²SCAN single point, 19 runs (spin-polarised): from 15 s (16 atoms, 140 k-points, light settings) to 1.8 min (32 atoms, 180 k-points) on 16 vCPUs, summing to 9.6 min.", "r²SCAN relaxation (16 atoms, 168 k-points, spin-polarised, 5 steps): 54 s on 16 vCPUs (Intel Xeon).", "r²SCAN single point with band energies (32 atoms, 180 k-points, bands at 139 k-points, spin-polarised): 5.0 min on 16 vCPUs (Intel Xeon).", "r²SCAN single point with density of states (32 atoms, 63 k-points, 504-point k-mesh for the density of states, spin-polarised): 1.9 min on 16 vCPUs (Intel Xeon).", "r²SCAN+SOC single point with density of states (32 atoms, 63 k-points, 504-point k-mesh for the density of states): 11 min on 16 vCPUs (Intel Xeon).", "Together these used 7.6 vCPU-hours."]}}